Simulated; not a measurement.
{"material": "amorphous Ga₀.₇Zr₀.₃O₁.₆₅ on Ge", "family": "amorphous insulators on silicon, germanium and other cubic channels", "design": {"channel": "Ge", "host": "Ga", "guest": "Zr", "share": 0.3, "nitrogen": 0}, "what": "one periodic stack of amorphous Ga₀.₇Zr₀.₃O₁.₆₅ and Ge(001), with two interfaces", "formula": "Ga38Zr16Ge88O105", "method": "A stack is periodic, with two abrupt interfaces on Ge(001), and has no native oxide, interlayer, hydrogen or fixed charge. The insulator has just enough extra anions to take the electrons of the faces' cut bonds. The insulator was melted and quenched between the faces by the learned potential PET-MAD, with every mass set to 25 u, under restraints that keep the channel whole, its back bonds free of anions, the anions apart and the film unpolarised. Then r²SCAN relaxed it for up to about eight steps at one k-point, with the channel's inner planes held, and lined up the two sides by the potentials at their atoms. The insulator's edges are medians over 6 cells of the glass alone, which PET-MAD quenched and r²SCAN relaxed. They are from PBE0 with 1/ε∞ of exact exchange, in one snapshot of PET-MAD's zero-point and 300 K vibrations. The channel's edges are HSE06's at r²SCAN's lattice, with the valence edge raised as spin–orbit coupling raises r²SCAN's. The code is our DFT code, but for the channel's lattice and spin–orbit shift and the glass's ε∞, which are VASP's.", "check_against_measurements": {"summary": "This method failed its check, against internal photoemission from one group on 12 channels and photoemission from seven groups on silicon. Between channels, a change in the insulator's conduction edge over the channel's valence edge was 0.68 eV off (root mean square), where 0.5 was allowed and predicting no change gives 0.70. A change of insulator was 0.69 eV off for electrons, against 0.64, and 0.87 for holes, against 0.92. Without silica, both were about twice as far off as predicting no change. Against internal photoemission, the conduction edges of insulators other than silica lay 0.5 eV too low on silicon, on average, and 0.5 eV too high on germanium. Barriers for holes were 0.7 eV too high on average, and Al₂O₃'s and HfO₂'s on silicon 0.9 to 2.3 eV too high. Nine of the alloy channels weren't compared, SiGe among them. The channel's gap, which the barrier for electrons subtracts, is unchecked, as are the density, the permittivity and the bonds.", "properties": {}}, "caveats": ["The potential feels no long-range field, and it sets where the ions near the interface end up, and so the interface's dipole. Melting eight pairs again in r²SCAN moved their mean barriers by up to 0.7 eV, and the standard errors leave that out.", "A stack has a gap if r²SCAN gives it over 0.3 eV at its one k-point. The others are averaged in, and the mean is unsound if they are the majority.", "By our own rule, a cell is partly crystallised if its cations' strongest Bragg peak is over half a perfect crystal's. Glassy ones have 0.15 to 0.4 of it, and some lie between.", "The hybrid's gaps of these glasses can miss those of real films by about 2 eV either way. Silica's is 9.9 eV against a measured 8.9 (Afanas'ev and Stesmans, 2000)."], "this_stack": {"electron_barrier_ev": 1.377, "hole_barrier_ev": 3.308, "r2scan_gap_at_one_k_point_ev": 0.765}, "mean_of_all_stacks": {"electron_barrier_ev": 1.096, "hole_barrier_ev": 3.588, "percent_with_a_gap": 100.0}, "partly_crystallised": false, "strongest_bragg_peak_of_the_cations": 0.155, "mean_atom_of_the_channel_faces": {"bonds_to_insulator_anions": 2.062, "bonds_to_insulator_cations": 0.0, "bonds_along_the_face": 0.0, "share_with_under_four_bonds": 0.0}, "largest_force_left_ev_angstrom": 0.07, "quench_ps": 13.8, "structure_from_learned_potential": {"lattice_angstrom": [[11.361, 0.0, 0.0], [0.0, 11.361, 0.0], [0.0, 0.0, 32.879]], "sites_fractional": [["Ge", 0.0242, 0.0289, 0.432], ["Ge", 0.2325, 0.24, 0.4388], ["Ge", 0.0393, 0.522, 0.433], ["Ge", 0.2459, 0.7238, 0.4249], ["Ge", 0.5373, 0.0189, 0.4337], ["Ge", 0.7632, 0.2256, 0.4359], ["Ge", 0.5241, 0.5214, 0.4303], ["Ge", 0.7396, 0.7254, 0.4383], ["Ge", 0.1379, 0.3794, 0.3891], ["Ge", 0.3809, 0.1295, 0.3951], ["Ge", 0.1296, 0.8774, 0.3909], ["Ge", 0.3866, 0.6195, 0.3836], ["Ge", 0.639, 0.371, 0.3944], ["Ge", 0.8863, 0.1255, 0.3857], ["Ge", 0.6356, 0.8691, 0.3917], ["Ge", 0.8843, 0.6254, 0.3929], ["Ge", 0.0067, 0.2575, 0.3458], ["Ge", 0.2557, 0.0034, 0.3483], ["Ge", 0.0001, 0.7548, 0.3476], ["Ge", 0.2557, 0.499, 0.3438], ["Ge", 0.5039, 0.2534, 0.3491], ["Ge", 0.7532, 0.999, 0.3466], ["Ge", 0.5056, 0.7561, 0.3455], ["Ge", 0.7564, 0.5, 0.3486], ["Ge", 0.125, 0.125, 0.3023], ["Ge", 0.375, 0.375, 0.3023], ["Ge", 0.125, 0.625, 0.3023], ["Ge", 0.375, 0.875, 0.3023], ["Ge", 0.625, 0.125, 0.3023], ["Ge", 0.875, 0.375, 0.3023], ["Ge", 0.625, 0.625, 0.3023], ["Ge", 0.875, 0.875, 0.3023], ["Ge", 0.0, 0.0, 0.2591], ["Ge", 0.25, 0.25, 0.2591], ["Ge", 0.0, 0.5, 0.2591], ["Ge", 0.25, 0.75, 0.2591], ["Ge", 0.5, 0.0, 0.2591], ["Ge", 0.75, 0.25, 0.2591], ["Ge", 0.5, 0.5, 0.2591], ["Ge", 0.75, 0.75, 0.2591], ["Ge", 0.125, 0.375, 0.216], ["Ge", 0.375, 0.125, 0.216], ["Ge", 0.125, 0.875, 0.216], ["Ge", 0.375, 0.625, 0.216], ["Ge", 0.625, 0.375, 0.216], ["Ge", 0.875, 0.125, 0.216], ["Ge", 0.625, 0.875, 0.216], ["Ge", 0.875, 0.625, 0.216], ["Ge", 0.0, 0.25, 0.1728], ["Ge", 0.25, 0.0, 0.1728], ["Ge", 0.0, 0.75, 0.1728], ["Ge", 0.25, 0.5, 0.1728], ["Ge", 0.5, 0.25, 0.1728], ["Ge", 0.75, 0.0, 0.1728], ["Ge", 0.5, 0.75, 0.1728], ["Ge", 0.75, 0.5, 0.1728], ["Ge", 0.125, 0.125, 0.1296], ["Ge", 0.375, 0.375, 0.1296], ["Ge", 0.125, 0.625, 0.1296], ["Ge", 0.375, 0.875, 0.1296], ["Ge", 0.625, 0.125, 0.1296], ["Ge", 0.875, 0.375, 0.1296], ["Ge", 0.625, 0.625, 0.1296], ["Ge", 0.875, 0.875, 0.1296], ["Ge", 0.9998, 0.9995, 0.0842], ["Ge", 0.244, 0.2559, 0.0869], ["Ge", 0.9963, 0.5036, 0.085], ["Ge", 0.2486, 0.7515, 0.0859], ["Ge", 0.5014, 0.9961, 0.0868], ["Ge", 0.7507, 0.2511, 0.0863], ["Ge", 0.4986, 0.5015, 0.0848], ["Ge", 0.7516, 0.7496, 0.0852], ["Ge", 0.1229, 0.3803, 0.0421], ["Ge", 0.3665, 0.1221, 0.0495], ["Ge", 0.1242, 0.8707, 0.0416], ["Ge", 0.368, 0.6252, 0.042], ["Ge", 0.6332, 0.3828, 0.0428], ["Ge", 0.8738, 0.1278, 0.0418], ["Ge", 0.6254, 0.8705, 0.0421], ["Ge", 0.8775, 0.6327, 0.0399], ["Ge", 0.9749, 0.2797, 0.0005], ["Ge", 0.2512, 0.0025, 0.0031], ["Ge", 0.0234, 0.7318, 0.9944], ["Ge", 0.2295, 0.5183, 0.9974], ["Ge", 0.512, 0.2299, 0.0118], ["Ge", 0.7359, 0.0108, 0.9996], ["Ge", 0.5082, 0.733, 0.9991], ["Ge", 0.7496, 0.5133, 0.996], ["O", 0.4391, 0.4779, 0.4712], ["O", 0.3287, 0.9339, 0.8832], ["Zr", 0.9587, 0.8686, 0.8949], ["Zr", 0.6121, 0.1391, 0.9287], ["O", 0.5449, 0.8829, 0.8386], ["O", 0.7877, 0.8313, 0.8761], ["O", 0.8016, 0.4254, 0.7289], ["O", 0.7102, 0.3609, 0.8661], ["Ga", 0.6749, 0.4949, 0.7562], ["O", 0.4469, 0.1383, 0.7176], ["O", 0.6636, 0.7012, 0.6751], ["O", 0.5664, 0.2564, 0.5049], ["O", 0.4708, 0.5192, 0.6341], ["O", 0.3993, 0.2493, 0.6295], ["Zr", 0.2984, 0.5393, 0.82], ["O", 0.7583, 0.1122, 0.6385], ["Ga", 0.3573, 0.2432, 0.6848], ["Ga", 0.5942, 0.6043, 0.9264], ["O", 0.3376, 0.397, 0.8598], ["Ga", 0.8076, 0.0776, 0.6897], ["O", 0.604, 0.1066, 0.9951], ["O", 0.5444, 0.549, 0.7296], ["Ga", 0.1359, 0.3283, 0.758], ["Ga", 0.0144, 0.2369, 0.5811], ["Zr", 0.9318, 0.5749, 0.7263], ["O", 0.7033, 0.162, 0.7271], ["O", 0.163, 0.1573, 0.7457], ["O", 0.459, 0.8744, 0.5576], ["Zr", 0.7165, 0.1982, 0.5887], ["O", 0.7795, 0.7563, 0.4882], ["O", 0.3207, 0.9057, 0.7217], ["O", 0.8535, 0.2377, 0.4817], ["O", 0.9707, 0.5146, 0.6671], ["O", 0.3571, 0.9181, 0.9766], ["Ga", 0.0717, 0.6333, 0.8483], ["Ga", 0.5333, 0.8832, 0.777], ["O", 0.5585, 0.1008, 0.5724], ["Ga", 0.2275, 0.324, 0.5409], ["O", 0.3539, 0.7152, 0.6065], ["O", 0.2222, 0.795, 0.5399], ["Ga", 0.4725, 0.3728, 0.6032], ["O", 0.4791, 0.1971, 0.8858], ["Ga", 0.6126, 0.4899, 0.8514], ["O", 0.8826, 0.405, 0.9856], ["O", 0.8271, 0.9177, 0.7045], ["O", 0.625, 0.3384, 0.5989], ["O", 0.6652, 0.1056, 0.451], ["O", 0.1483, 0.6254, 0.4505], ["O", 0.611, 0.616, 0.985], ["Zr", 0.2017, 0.2871, 0.8434], ["O", 0.3442, 0.6914, 0.8589], ["Ga", 0.3236, 0.5893, 0.6402], ["O", 0.2216, 0.19, 0.5732], ["O", 0.7064, 0.0952, 0.8726], ["O", 0.559, 0.3539, 0.764], ["Zr", 0.8411, 0.3658, 0.9219], ["O", 0.3165, 0.5651, 0.7586], ["O", 0.0109, 0.4684, 0.7658], ["O", 0.112, 0.6839, 0.7071], ["O", 0.7472, 0.0776, 0.5363], ["Zr", 0.9242, 0.4099, 0.8213], ["Zr", 0.3877, 0.3503, 0.916], ["O", 0.8636, 0.2781, 0.5644], ["O", 0.9532, 0.3506, 0.8759], ["Zr", 0.2825, 0.7241, 0.7362], ["Ga", 0.8876, 0.0915, 0.5103], ["Zr", 0.8159, 0.7168, 0.8079], ["O", 0.1767, 0.5291, 0.6341], ["O", 0.4779, 0.2516, 0.9598], ["Ga", 0.5014, 0.7309, 0.581], ["Ga", 0.7124, 0.8025, 0.7214], ["O", 0.1222, 0.3313, 0.7029], ["O", 0.1287, 0.6243, 0.977], ["O", 0.4294, 0.7571, 0.7816], ["Ga", 0.447, 0.9799, 0.6955], ["O", 0.0256, 0.0219, 0.6678], ["Ga", 0.0576, 0.6482, 0.6512], ["Ga", 0.3063, 0.1101, 0.6181], ["O", 0.4859, 0.5401, 0.8188], ["O", 0.2328, 0.98, 0.5931], ["O", 0.4234, 0.0039, 0.7862], ["Zr", 0.2486, 0.0212, 0.7679], ["Ga", 0.596, 0.1016, 0.5142], ["Ga", 0.9146, 0.3732, 0.5144], ["O", 0.3755, 0.3899, 0.5555], ["O", 0.924, 0.1802, 0.7115], ["O", 0.7302, 0.5291, 0.8085], ["O", 0.5717, 0.9036, 0.7204], ["O", 0.9031, 0.7331, 0.6646], ["O", 0.5414, 0.9759, 0.9095], ["Ga", 0.0847, 0.4041, 0.6559], ["O", 0.3761, 0.6719, 0.6869], ["Ga", 0.8214, 0.2689, 0.7414], ["Zr", 0.7363, 0.6333, 0.5317], ["O", 0.4863, 0.7427, 0.9436], ["Ga", 0.1024, 0.1433, 0.9272], ["O", 0.0574, 0.2847, 0.8068], ["O", 0.2163, 0.2379, 0.9026], ["Ga", 0.6685, 0.9316, 0.8745], ["Zr", 0.3433, 0.8801, 0.5091], ["Ga", 0.5382, 0.9617, 0.5983], ["Ga", 0.0844, 0.1651, 0.6889], ["Ga", 0.5626, 0.1928, 0.7538], ["O", 0.7681, 0.6459, 0.7433], ["Ga", 0.5326, 0.6072, 0.6793], ["O", 0.4351, 0.0012, 0.6402], ["O", 0.9618, 0.7971, 0.9515], ["O", 0.9187, 0.5913, 0.8418], ["O", 0.2426, 0.1347, 0.6698], ["O", 0.1617, 0.0992, 0.9764], ["Ga", 0.7612, 0.7368, 0.6309], ["Zr", 0.4373, 0.0619, 0.8467], ["Ga", 0.4236, 0.4397, 0.7477], ["O", 0.0705, 0.3553, 0.5463], ["Zr", 0.0098, 0.8697, 0.6901], ["O", 0.1146, 0.7898, 0.6337], ["Ga", 0.4166, 0.8842, 0.9269], ["O", 0.1095, 0.7582, 0.8827], ["O", 0.3475, 0.793, 0.4572], ["O", 0.5034, 0.9899, 0.4861], ["O", 0.5759, 0.15, 0.8082], ["O", 0.0096, 0.0952, 0.5502], ["Ga", 0.1654, 0.0516, 0.547], ["O", 0.5211, 0.4685, 0.907], ["O", 0.802, 0.4838, 0.5188], ["O", 0.189, 0.9161, 0.8141], ["O", 0.3639, 0.3913, 0.7], ["O", 0.6304, 0.6176, 0.4529], ["O", 0.138, 0.4862, 0.8456], ["O", 0.2992, 0.4461, 0.9571], ["O", 0.0467, 0.2621, 0.6342], ["O", 0.7487, 0.001, 0.9474], ["O", 0.7359, 0.2505, 0.9425], ["O", 0.6202, 0.8243, 0.6104], ["O", 0.9897, 0.2499, 0.9475], ["O", 0.6178, 0.6532, 0.8715], ["Ga", 0.4452, 0.353, 0.5041], ["O", 0.1005, 0.9072, 0.7431], ["O", 0.9514, 0.8325, 0.8296], ["O", 0.9489, 0.724, 0.7642], ["Ga", 0.7, 0.2199, 0.8356], ["O", 0.1103, 0.1498, 0.4514], ["O", 0.943, 0.984, 0.4743], ["Ga", 0.2261, 0.8166, 0.5942], ["O", 0.8141, 0.2739, 0.7983], ["O", 0.2746, 0.3675, 0.7862], ["Ga", 0.2427, 0.8201, 0.8557], ["O", 0.8098, 0.6779, 0.5839], ["O", 0.0305, 0.0222, 0.9003], ["O", 0.7497, 0.5213, 0.9397], ["O", 0.2495, 0.0222, 0.5026], ["Ga", 0.064, 0.8222, 0.7896], ["O", 0.2877, 0.2895, 0.4884], ["O", 0.0081, 0.4314, 0.473], ["O", 0.2873, 0.1373, 0.8249], ["O", 0.5699, 0.6242, 0.5501], ["O", 0.1684, 0.6903, 0.8033], ["Ga", 0.4931, 0.7099, 0.835], ["O", 0.6935, 0.8268, 0.7803]]}, "structure_after_r2scan": {"lattice_angstrom": [[11.361, 0.0, 0.0], [0.0, 11.361, 0.0], [0.0, 0.0, 32.879]], "sites_fractional": [["Ge", 0.0157, 0.028, 0.4309], ["Ge", 0.2254, 0.2398, 0.4365], ["Ge", 0.0302, 0.5214, 0.4311], ["Ge", 0.2377, 0.7233, 0.4242], ["Ge", 0.5277, 0.0191, 0.4316], ["Ge", 0.7526, 0.2251, 0.4335], ["Ge", 0.5157, 0.5212, 0.4293], ["Ge", 0.731, 0.7259, 0.4363], ["Ge", 0.1324, 0.3805, 0.3885], ["Ge", 0.3754, 0.13, 0.3939], ["Ge", 0.1249, 0.8777, 0.3908], ["Ge", 0.38, 0.6205, 0.3833], ["Ge", 0.6328, 0.3732, 0.3937], ["Ge", 0.8798, 0.1248, 0.385], ["Ge", 0.6294, 0.8699, 0.3912], ["Ge", 0.8773, 0.6264, 0.3923], ["Ge", 0.0043, 0.2555, 0.345], ["Ge", 0.2525, 0.0018, 0.3475], ["Ge", 0.9977, 0.7535, 0.3469], ["Ge", 0.2529, 0.4974, 0.343], ["Ge", 0.5018, 0.2527, 0.3482], ["Ge", 0.7497, 0.9975, 0.3455], ["Ge", 0.5026, 0.7541, 0.3447], ["Ge", 0.7536, 0.4995, 0.3476], ["Ge", 0.125, 0.125, 0.3023], ["Ge", 0.375, 0.375, 0.3023], ["Ge", 0.125, 0.625, 0.3023], ["Ge", 0.375, 0.875, 0.3023], ["Ge", 0.625, 0.125, 0.3023], ["Ge", 0.875, 0.375, 0.3023], ["Ge", 0.625, 0.625, 0.3023], ["Ge", 0.875, 0.875, 0.3023], ["Ge", 0.0, 0.0, 0.2591], ["Ge", 0.25, 0.25, 0.2591], ["Ge", 0.0, 0.5, 0.2591], ["Ge", 0.25, 0.75, 0.2591], ["Ge", 0.5, 0.0, 0.2591], ["Ge", 0.75, 0.25, 0.2591], ["Ge", 0.5, 0.5, 0.2591], ["Ge", 0.75, 0.75, 0.2591], ["Ge", 0.125, 0.375, 0.216], ["Ge", 0.375, 0.125, 0.216], ["Ge", 0.125, 0.875, 0.216], ["Ge", 0.375, 0.625, 0.216], ["Ge", 0.625, 0.375, 0.216], ["Ge", 0.875, 0.125, 0.216], ["Ge", 0.625, 0.875, 0.216], ["Ge", 0.875, 0.625, 0.216], ["Ge", 0.0, 0.25, 0.1728], ["Ge", 0.25, 0.0, 0.1728], ["Ge", 0.0, 0.75, 0.1728], ["Ge", 0.25, 0.5, 0.1728], ["Ge", 0.5, 0.25, 0.1728], ["Ge", 0.75, 0.0, 0.1728], ["Ge", 0.5, 0.75, 0.1728], ["Ge", 0.75, 0.5, 0.1728], ["Ge", 0.125, 0.125, 0.1296], ["Ge", 0.375, 0.375, 0.1296], ["Ge", 0.125, 0.625, 0.1296], ["Ge", 0.375, 0.875, 0.1296], ["Ge", 0.625, 0.125, 0.1296], ["Ge", 0.875, 0.375, 0.1296], ["Ge", 0.625, 0.625, 0.1296], ["Ge", 0.875, 0.875, 0.1296], ["Ge", 0.9994, 0.9992, 0.085], ["Ge", 0.2456, 0.2535, 0.087], ["Ge", 0.9968, 0.5013, 0.085], ["Ge", 0.249, 0.7505, 0.0861], ["Ge", 0.503, 0.9945, 0.0864], ["Ge", 0.7498, 0.2511, 0.0861], ["Ge", 0.4982, 0.5013, 0.0848], ["Ge", 0.75, 0.75, 0.0849], ["Ge", 0.1235, 0.3773, 0.0415], ["Ge", 0.3683, 0.1202, 0.0485], ["Ge", 0.1222, 0.8694, 0.0421], ["Ge", 0.3662, 0.6233, 0.0412], ["Ge", 0.6307, 0.3818, 0.0418], ["Ge", 0.8722, 0.1246, 0.0419], ["Ge", 0.6239, 0.8686, 0.0395], ["Ge", 0.875, 0.6296, 0.04], ["Ge", 0.9723, 0.2765, 0.0016], ["Ge", 0.2499, 0.9988, 0.0041], ["Ge", 0.0206, 0.7293, 0.9957], ["Ge", 0.2268, 0.517, 0.997], ["Ge", 0.5119, 0.2291, 0.0108], ["Ge", 0.737, 0.0105, 0.9983], ["Ge", 0.5047, 0.7278, 0.9971], ["Ge", 0.7474, 0.5108, 0.9955], ["O", 0.4265, 0.4799, 0.4696], ["O", 0.3172, 0.9359, 0.8832], ["Zr", 0.9431, 0.8716, 0.8978], ["Zr", 0.6028, 0.1341, 0.9279], ["O", 0.526, 0.8719, 0.8386], ["O", 0.7679, 0.8297, 0.876], ["O", 0.7846, 0.4173, 0.7273], ["O", 0.7097, 0.3637, 0.8597], ["Ga", 0.6621, 0.5028, 0.7495], ["O", 0.4175, 0.1349, 0.7178], ["O", 0.6286, 0.7209, 0.6693], ["O", 0.55, 0.2593, 0.5036], ["O", 0.4405, 0.5169, 0.6343], ["O", 0.3817, 0.2491, 0.6295], ["Zr", 0.2838, 0.5322, 0.8202], ["O", 0.7262, 0.1065, 0.6362], ["Ga", 0.3342, 0.2404, 0.684], ["Ga", 0.5908, 0.5967, 0.9245], ["O", 0.3206, 0.3893, 0.8591], ["Ga", 0.7701, 0.072, 0.688], ["O", 0.6063, 0.1081, 0.9935], ["O", 0.5265, 0.55, 0.7235], ["Ga", 0.1155, 0.3116, 0.7584], ["Ga", 0.9946, 0.2445, 0.5803], ["Zr", 0.9141, 0.5813, 0.7288], ["O", 0.6715, 0.1586, 0.7253], ["O", 0.1377, 0.1526, 0.7427], ["O", 0.4331, 0.8839, 0.5572], ["Zr", 0.6959, 0.2016, 0.5869], ["O", 0.7681, 0.758, 0.4865], ["O", 0.2942, 0.9038, 0.7218], ["O", 0.8396, 0.2399, 0.4799], ["O", 0.9424, 0.5246, 0.6671], ["O", 0.3455, 0.9073, 0.9758], ["Ga", 0.0497, 0.6323, 0.8488], ["Ga", 0.5105, 0.8805, 0.7779], ["O", 0.5377, 0.1062, 0.5702], ["Ga", 0.2084, 0.3263, 0.5387], ["O", 0.3375, 0.7185, 0.6051], ["O", 0.2013, 0.8023, 0.5391], ["Ga", 0.4505, 0.3742, 0.6022], ["O", 0.4663, 0.1915, 0.8861], ["Ga", 0.6016, 0.4886, 0.8479], ["O", 0.8772, 0.3984, 0.9856], ["O", 0.8007, 0.9161, 0.7042], ["O", 0.6032, 0.3414, 0.5974], ["O", 0.6525, 0.108, 0.4493], ["O", 0.136, 0.6275, 0.4488], ["O", 0.607, 0.6107, 0.9827], ["Zr", 0.1517, 0.3103, 0.8485], ["O", 0.3257, 0.6921, 0.8579], ["Ga", 0.2959, 0.595, 0.6387], ["O", 0.1989, 0.1956, 0.5725], ["O", 0.6879, 0.0881, 0.8695], ["O", 0.5329, 0.3561, 0.7592], ["Zr", 0.8451, 0.3618, 0.9221], ["O", 0.2997, 0.5607, 0.7584], ["O", 0.969, 0.486, 0.7742], ["O", 0.0733, 0.6884, 0.7084], ["O", 0.7293, 0.0822, 0.5344], ["Zr", 0.8815, 0.4063, 0.8198], ["Zr", 0.3787, 0.3471, 0.9143], ["O", 0.8434, 0.2836, 0.5633], ["O", 0.9545, 0.3514, 0.8738], ["Zr", 0.2601, 0.7222, 0.7385], ["Ga", 0.8709, 0.0946, 0.509], ["Zr", 0.7912, 0.7257, 0.8199], ["O", 0.1499, 0.532, 0.6351], ["O", 0.4738, 0.2497, 0.9588], ["Ga", 0.4825, 0.7393, 0.5774], ["Ga", 0.6897, 0.7971, 0.7209], ["O", 0.0664, 0.3359, 0.7066], ["O", 0.1221, 0.6203, 0.9769], ["O", 0.4039, 0.7555, 0.7801], ["Ga", 0.4225, 0.9764, 0.696], ["O", 0.0062, 0.0217, 0.6646], ["Ga", 0.0291, 0.6546, 0.6499], ["Ga", 0.2819, 0.1152, 0.6172], ["O", 0.4694, 0.5412, 0.8187], ["O", 0.2125, 0.9847, 0.5921], ["O", 0.396, 0.0003, 0.7875], ["Zr", 0.2201, 0.0177, 0.7678], ["Ga", 0.5782, 0.1041, 0.5123], ["Ga", 0.8971, 0.3776, 0.5122], ["O", 0.3564, 0.3904, 0.5542], ["O", 0.8919, 0.1685, 0.7084], ["O", 0.7132, 0.5303, 0.8032], ["O", 0.5485, 0.9048, 0.7221], ["O", 0.8823, 0.7523, 0.6557], ["O", 0.5399, 0.9641, 0.9153], ["Ga", 0.0537, 0.4112, 0.658], ["O", 0.3472, 0.6727, 0.6867], ["Ga", 0.7955, 0.2619, 0.7388], ["Zr", 0.7148, 0.6341, 0.5284], ["O", 0.477, 0.7342, 0.9417], ["Ga", 0.0983, 0.1378, 0.929], ["O", 0.0229, 0.2865, 0.8048], ["O", 0.2033, 0.236, 0.9027], ["Ga", 0.6445, 0.9282, 0.8735], ["Zr", 0.3222, 0.8874, 0.5079], ["Ga", 0.5165, 0.97, 0.5978], ["Ga", 0.0521, 0.1687, 0.686], ["Ga", 0.534, 0.1946, 0.7528], ["O", 0.747, 0.6392, 0.7279], ["Ga", 0.5067, 0.6193, 0.675], ["O", 0.4136, 0.0024, 0.6407], ["O", 0.9543, 0.7943, 0.9529], ["O", 0.8938, 0.592, 0.8475], ["O", 0.2122, 0.1449, 0.6672], ["O", 0.1614, 0.098, 0.9775], ["Ga", 0.7378, 0.7463, 0.6266], ["Zr", 0.3938, 0.0781, 0.8443], ["Ga", 0.4081, 0.4471, 0.7412], ["O", 0.0517, 0.3601, 0.5447], ["Zr", 0.9842, 0.8748, 0.6888], ["O", 0.1055, 0.7893, 0.6349], ["Ga", 0.4071, 0.8789, 0.9262], ["O", 0.091, 0.7595, 0.8826], ["O", 0.3348, 0.7922, 0.4582], ["O", 0.4866, 0.9931, 0.4838], ["O", 0.5421, 0.1579, 0.808], ["O", 0.9892, 0.1012, 0.5499], ["Ga", 0.1439, 0.0557, 0.5462], ["O", 0.5162, 0.4634, 0.9031], ["O", 0.7808, 0.4847, 0.5146], ["O", 0.1709, 0.907, 0.8135], ["O", 0.3152, 0.3837, 0.7032], ["O", 0.6193, 0.6209, 0.4513], ["O", 0.132, 0.4966, 0.8544], ["O", 0.2954, 0.4465, 0.9557], ["O", 0.0199, 0.2702, 0.634], ["O", 0.7563, 0.0028, 0.9462], ["O", 0.7283, 0.2492, 0.9341], ["O", 0.6067, 0.8352, 0.6031], ["O", 0.9846, 0.2455, 0.9482], ["O", 0.614, 0.649, 0.8687], ["Ga", 0.4288, 0.356, 0.503], ["O", 0.0708, 0.9085, 0.7443], ["O", 0.9338, 0.8401, 0.8329], ["O", 0.9076, 0.7262, 0.7702], ["Ga", 0.6757, 0.2138, 0.8339], ["O", 0.0984, 0.1551, 0.4465], ["O", 0.9352, 0.9884, 0.4743], ["Ga", 0.2088, 0.8211, 0.5935], ["O", 0.7869, 0.2606, 0.7955], ["O", 0.2304, 0.3727, 0.7914], ["Ga", 0.2254, 0.8214, 0.8573], ["O", 0.7831, 0.6725, 0.5814], ["O", 0.0249, 0.0189, 0.9017], ["O", 0.748, 0.5144, 0.9389], ["O", 0.2277, 0.029, 0.5013], ["Ga", 0.0367, 0.8178, 0.7899], ["O", 0.2729, 0.2917, 0.4869], ["O", 0.9941, 0.4326, 0.4714], ["O", 0.2489, 0.144, 0.8233], ["O", 0.5458, 0.6306, 0.5462], ["O", 0.1402, 0.682, 0.8008], ["Ga", 0.4749, 0.7072, 0.8347], ["O", 0.6673, 0.8049, 0.7798]]}, "definitions": "The barrier for holes is the channel's valence edge less the insulator's, and that for electrons is the insulator's conduction edge less the channel's. By our own rule, the glass's valence edge passes over one filled level for every 20 anions, which in oxides usually puts it 0.2 to 0.7 eV under the highest, and with nitrogen can put it further. Its conduction edge passes over up to as many empty levels that are spread over fewer than ten atoms.", "run_times": ["r²SCAN and HSE06 on the channel's crystal in our DFT code (8 atoms): 44 s on 16 vCPUs (Intel Xeon).", "melt, quench and vibrations of the glass with PET-MAD, 6 runs (114 atoms): 2,698 to 2,878 s each on 4 vCPUs (AMD EPYC).", "r²SCAN relaxation of the glass in our DFT code, 6 runs (114 atoms): 90 to 799 s each on 16 vCPUs (AMD EPYC, Intel Xeon).", "levels of the glass in our DFT code, once with HSE06 and twice with dielectric-dependent PBE0, 6 runs (114 atoms): 331 to 737 s each on 16 vCPUs (AMD EPYC, Intel Xeon).", "melt and quench of the insulator on the channel with PET-MAD, 10 runs (247 atoms): 568 to 1,208 s each on 16 vCPUs (AMD EPYC, Intel Xeon).", "r²SCAN relaxation of the stack in our DFT code, 10 runs (247 atoms): 283 to 828 s each on 16 vCPUs (Intel Xeon)."]}